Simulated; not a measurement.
{"formula": "Ca4MgGa3", "space_group": "P4/mmm", "property": "optical response and colour of a metal", "method": {"name": "r²SCAN", "program": "dft", "known_error": "In our tests on 21 metals, its reflectance near 633 nm missed the measured one by 4 percentage points in the median, but by 19 to 28 in copper, TiN and AuAl₂, and in an earlier test by 38 in VN."}, "notes": ["The spectrum is that of independent particles, without local fields or spin–orbit coupling. The free electrons' damping isn't calculated, but taken as 0.1 eV. The transitions between bands are smeared by 0.1 eV, and their lifetimes, which would smooth peaks and dips, are left out.", "A reflectance is a flat surface's at normal incidence, and the colour is that of its mirror reflection in daylight. They and ε are means over polarisations. The film is free-standing and has that mean ε, and the sunlight is AM1.5G. The sphere is far smaller than the wavelength, and a value for a range is a mean over photon energy. The dip is the lowest clear local minimum from 390 to 750 nm, and its place is only rough.", "The lowest plasmon is taken as the first energy at which ε₁ rises through zero with an ε₂ under 2, or under 5 if that zero is sharp. The strongest peak of energy loss can lie far higher. Over 8 eV ε₁ often grazes zero, so the plasmon can be many eV wide, and another zero could have counted. Its energy hasn't been tested against measurement."], "structure": {"cell": {"a": 5.261, "c": 7.377}, "sites": [["Ca", "4i", 0, 0.5, 0.2618], ["Mg", "1a", 0, 0, 0], ["Ga", "1b", 0, 0, 0.5], ["Ga", "1c", 0.5, 0.5, 0], ["Ga", "1d", 0.5, 0.5, 0.5]], "relaxed_in": "r²SCAN", "starting_structure": "a calculated one from the Alexandria database"}, "values": {"unscreened_plasma_energy_of_free_electrons_eV": 4.89, "least_unscreened_plasma_energy_over_polarisations_eV": 4.78, "polarisation_of_plasmon_and_onset": "none, as they are those of the mean ε", "lowest_plasmon_eV": 11.12, "interband_onset_eV": null, "reflectance_percent": {"450 nm": 63, "550 nm": 57, "633 nm": 57, "650 nm": 58}, "permittivity_at_633_nm": {"ε1": -5.4, "ε2": 14}, "dip_in_reflectance": {"wavelength_nm": 580, "reflectance_percent": 55}, "interband_ε2": {"0.5 eV": 62, "0.75 eV": 29, "1 eV": 18, "1.25 eV": 14, "1.5 eV": 16, "2 eV": 14, "3 eV": 7.0, "5 eV": 3.9}, "plasmonic_quality_−ε1/ε2_at_633_nm": 0.38, "colour_CIELAB": {"L*": 80, "a*": 1, "b*": -5, "C*": 5}, "sunlight_absorbed_by_an_opaque_piece_percent": 34, "daylight_through_a_10_nm_film_percent": 29, "width_of_hyperbolic_range_eV": 0.0, "absorption_of_a_small_sphere_in_water_um2_per_um3": {"400 to 700 nm": 22, "700 to 1350 nm": 7.1}, "mean_interband_ε2_from_800_to_2500_nm": 24}, "ground_state": {"method": "r²SCAN", "program": "dft", "energy_above_hull_meV_per_atom": 61, "magnetic_order": "none"}, "notes_on_the_results": {"notes": ["The free electrons' plasma energy is 4.89 eV (4.8 across c and 5.1 along c). With the transitions between bands, the lowest plasmon lies at 11.12 eV, where the mean ε₁ rises through zero and ε₂, with the free electrons' part, is 0.31.", "The mean ε₂ of the transitions between bands is already over 1 at 0.3 eV, the lowest energy that is looked at, so no onset is given. A clear window, in which it stays under 1 just above the plasmon, is looked for only where the plasmon lies under 5 eV.", "The absorption of a small sphere of it in water has no strong, clear peak between 0.5 and 5 eV, but rises to 121 μm² per μm³ by 5 eV. The sphere's plasmon needs ε₁ near −3.5 and a small ε₂."]}, "run_times": {"this_property": ["r²SCAN single point with independent-particle optics (8 atoms, 294 k-points, 147-point k-mesh for the optics, 122 bands, k·p interpolation between the k-points): 72 s on 4 vCPUs (AMD EPYC)."]}}